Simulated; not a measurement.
{"formula": "Zr3PdAl3Ge2", "space_group": "P-62m", "property": "magnetic moments under pressure", "method": {"name": "r²SCAN, from cells of slightly less and more volume with the shape and atoms relaxed, at 0 K", "program": "dft", "known_error": "In our tests of r²SCAN on three strongly magnetic metals, the net moment's fall with pressure was within 12% of the measured one in two of them, but three times too small in YFe₂, and in 29 crystals whose d ln m/d ln V was 1 or more, another meta-GGA found no magnetic order in half, and typically differed by a factor of two in the rest."}, "caution": "Some of these results are doubtful; see the notes after them.", "values": {"log_moment_slope_with_log_volume": null, "hydrostatic_bulk_modulus_GPa": 131}, "structure": {"cell": {"a": 6.81, "c": 3.914}, "sites": [["Zr", "3f", 0.4129, 0, 0], ["Pd", "1a", 0, 0, 0], ["Al", "3g", 0.7581, 0, 0.5], ["Ge", "2d", "1/3", "2/3", 0.5]], "relaxed_in": "r²SCAN", "starting_structure": "a calculated one from the Alexandria database"}, "ground_state": {"method": "r²SCAN", "program": "dft", "energy_above_hull_meV_per_atom": 70, "magnetic_order": "ferromagnetic"}, "notes_on_the_results": {"notes": ["With 2% less and more volume (steps of 0.02 in ln V), and the shape and atoms relaxed, in the same magnetic order, the pressure changes by +2.75 and −2.50 GPa, which is a bulk modulus of 131 GPa. Each 1% of volume changes a by 0.37% and c by 0.26%.", "The integral of the spin density's size, which is 0.09 μB per atom, changes by −4.00% when squeezed and by +1.31% when stretched. Those make no single slope, as where the spin state changes. The squeezed side alone gives a d ln m/d ln V of 2.00 and the stretched side 0.66, and neither counts as a result.", "The remaining notes are on the crystal's structure and ground state.", "DFT often gives a metal weak moments that the real one lacks, so this one's may not be real."]}, "run_times": {"this_property": ["r²SCAN relaxation in a fixed cell, 5 runs (9 atoms, 832 k-points, spin-polarised): from 26 s (3 steps) to 52 s (4 steps) on 16 vCPUs (Intel Xeon), summing to 3.1 min."]}}